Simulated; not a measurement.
{"formula": "SrCa2CuF8", "space_group": "P-1", "property": "magnetic ordering temperature, exchange couplings and magnons", "method": {"name": "r²SCAN+U (U = 3 eV on Cu) fit to collinear orders' energies, with a classical Monte Carlo", "program": "The DFT code and UppASD 6.0.2", "known_error": "Our tests had too few crystals with such spins to give its error."}, "notes": ["These values belong to the calculated collinear order, which may well not be the real one, and another order would have others.", "The couplings are from the energies of collinear orders, with the relaxed crystal held. 14 runs were made, in cells of up to 24 atoms. The k-meshes have 30 to 36 points.", "The Curie–Weiss temperature is much rougher than an ordering temperature, and can have the wrong sign where couplings compete.", "With the same couplings, quantum spins S would have mean-field and Curie–Weiss temperatures (S + 1)/S times as large as these classical ones.", "With a U the couplings and magnons may still be too strong. Classical spins order too low, which can hide that in the temperature.", "The remaining notes are on the crystal's structure and ground state.", "In our tests on five chlorides and bromides, the gap in r²SCAN with a U was up to 1.5 eV too narrow. We have tested no fluoride, whose gap may be several eV too narrow.", "r²SCAN+U can choose the wrong magnetic order, or give one to a crystal that really has none."], "caution": "Some of these results are doubtful; see the notes after them.", "structure": {"cell": {"a": 3.942, "b": 5.481, "c": 7.738, "alpha": 84.73, "beta": 89.01, "gamma": 85.31}, "sites": [["Sr", "1a", 0, 0, 0], ["Ca", "2i", 0.4908, 0.4794, 0.2591], ["Cu", "1b", 0, 0, 0.5], ["F", "2i", 0.032, 0.3221, 0.7604], ["F", "2i", 0.0528, 0.1833, 0.284], ["F", "2i", 0.4015, 0.7659, 0.4794], ["F", "2i", 0.5071, 0.7371, 0.9831]], "relaxed_in": "r²SCAN+U (U = 3 eV on Cu)", "starting_structure": "a calculated one from the Alexandria database"}, "values": {"curie_temperature_K": null}, "ground_state": {"method": "r²SCAN+U", "program": "dft", "energy_above_hull_meV_per_atom": 57, "magnetic_order": "ferromagnetic", "kind_of_order_is_decided_in_this_method": false}, "notes_on_the_results": {"notes": ["Without a U, this fit gave KCuF₃ five times its measured temperature, so with spins on Cu none of the figures below is given as a value.", "They are fitted to E = −Σ J e·e over pairs of unit vectors, so a positive J favours parallel spins. There are 4 couplings, out to 7.7 Å, which take in those of longer bonds. The fit has no separate term for one bond within that reach, at 7.01 Å, so its coupling is either missing or taken in by others. The fit misses the energies by 0.00 meV per spin, where those energies span 0.21 meV per spin. The spins are Cu 1.0 μB, by the orders' net moments. One of the orders lies 0.05 meV per spin below the calculated order.", "The chief couplings in meV, each with the first atom's number of such neighbours: Cu–Cu +0.08 (2 at 3.94 Å), 0.00 (2 at 5.48 Å), −0.02 (2 at 6.48 Å), 0.00 (2 at 7.74 Å).", "All of one atom's couplings add up to: Cu +0.10 meV.", "Cooled in UppASD, the model ends in another collinear order, 0.05 meV per spin below this order. That gain is 50.4% of the cooled state's energy. In that state the Cu–Cu pairs at 6.48 Å that are parallel in this order have a mean cosine of −1.00, and the Cu–Cu pairs at 7.74 Å that are parallel in this order have a mean cosine of −1.00.", "In a classical Monte Carlo (UppASD) the cooled state orders at 0.41 K, against 0.80 K in mean field. That state isn't the collinear order that was calculated. The Curie–Weiss temperature is +0.40 K for these classical spins.", "The remaining notes are on the crystal's structure and ground state.", "The magnetic order is undecided, since the lowest states are too close to rank with confidence.", "The gap depends on the order: in r²SCAN+U and on the same k-points, another state, with opposed spins and no net moment, has a gap that is 0.05 eV wider."]}, "run_times": {"this_property": ["r²SCAN+U single point, 14 runs (24 atoms, spin-polarised): from 9 s to 14 s (both of those: 36 k-points) on 16 vCPUs (AMD EPYC), summing to 2.7 min.", "UppASD, classical Heisenberg Monte Carlo temperature scan with the model's ground state (1 spin and 4 couplings per cell, supercells of some thousands of spins): 25 s on 16 vCPUs (AMD EPYC).", "Together these used 50 vCPU-minutes."]}}